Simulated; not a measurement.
{"material": "amorphous SiO₂/largely crystalline HfO₂ with an oxide layer of 75% Ta and 25% Ga", "family": "dipole layers between amorphous silica and largely crystalline hafnia", "design": {"dopant": "Ga", "codopant": "Ta", "share": 75}, "added_cations_1e14_per_cm2": {"Ga": 1.81, "Ta": 5.44}, "method": "Learned potentials made this structure. NEP89 quenched the two films, and PET-MAD relaxed them, and then, with every mass set to 25 u, melted the middle of the stack at 5000 K, held it at 3200 K for 4.5 ps, cooled it to 1400 K in 9 ps and then to 100 K, and relaxed it. r²SCAN at 500 eV (PAW, Γ point, dipole correction) then relaxed it for up to 12 steps, towards 0.12 eV/Å. Atoms tagged 0 stayed where the potentials put them, and those tagged 2 moved as one body. The undoped stacks' and crystalline oxides' values were calculated beforehand in the DFT code, with the same PAW files. A threshold shift is the vacuum step of a blank, which is the same stack with a layer of HfO₂, less this stack's.", "check_against_measurements": "This method missed its check: for six elements, differences between mean shifts were 0.32 V off, where 0.25 was allowed and predicting no change gives 0.44. That supports a large change's direction, and not its size. The other quantities are unchecked. No measured shift was compared for Ga.", "limits": "There is no silicon channel, gate metal or fixed charge, and the layer was put at the interface by hand. The potentials have no explicit long-range electrostatics. PET-MAD's energies favour large dipoles more than r²SCAN's do, so it probably exaggerates differences between layers. The slab's free faces can set its gap. The melt's height is fixed by an assumed volume for each oxide, which the added thickness mostly repeats.", "note": "This is one small glass. Its step scatters from glass to glass by 0.6 to 1.2 V, depending on the layer, so only the mean of many is a prediction. A state's shares are as the DFT code divides it among the atoms, and another division would give other shares.", "zero_of_the_shifts": "The blank only adds HfO₂ to HfO₂, which should shift nothing, yet its vacuum step lies 0.26 ± 0.05 V from that of the stack with no layer, for an unknown cause. So the zero of these shifts is unsure by about that much, and those from the blank were mostly more negative than the measured ones. This layer's mean shift is negative from the blank and positive from the stack with no layer, so the calculation doesn't show which way it moves a threshold.", "threshold_shift_of_all_cells_V": {"mean": -0.124, "standard_error": 0.075, "cells": 127, "mean_from_the_stack_with_no_layer": 0.145}, "r2SCAN": {"vacuum_step_hafnia_less_silica_eV": -0.704, "slab_gap_eV": 3.835, "highest_filled_state_shares": {"Si": 0.0, "O": 0.95, "Hf": 0.05, "Ta": 0.0, "Ga": 0.0}, "lowest_empty_state_shares": {"Si": 0.01, "O": 0.35, "Hf": 0.06, "Ta": 0.56, "Ga": 0.01}, "threshold_shift_V": -0.258, "largest_force_left_eV_per_angstrom": 0.054, "dopants": {"Ga": {"effective_coordination_number": 4.63, "oxygen_bond_angstrom": 1.924, "share_of_its_oxygens_on_Si": 0.2, "share_of_its_oxygens_on_Hf": 0.7}, "Ta": {"effective_coordination_number": 4.49, "oxygen_bond_angstrom": 1.896, "share_of_its_oxygens_on_Si": 0.35, "share_of_its_oxygens_on_Hf": 0.46}}, "Si_O_Si_bridges": 42, "oxygens_on_one_Si": 12, "O_O_bonds": 0}, "structure_from_the_learned_potentials": {"cell_angstrom": [10.5, 10.5, 29.0], "elements": "Si O Si O O Si Si O Si O O O O Si O Si O O O O Si O Si O O Si Si Si O O O O Si O O Si O O O Si O O O Si O Si O O O O O O O Si Si O O O O O O O Si Si Si O Si O O Si O O Hf Hf Hf Hf Hf O O O Hf Hf O Hf Hf O O O O O O Hf O O O O O O Hf Hf O Hf O O O O O O Hf O O O Hf O Hf O Hf Hf O O O O O Hf O Hf O O O O O Hf Hf O Hf Hf O O O O O O O O O Ta O Ga O O O O Ga Ta O O O Ta O Ta O O O O O O Ta O Ta O", "tags": "11110010100100000000010111100001010100101010001010110011000111111111001122212222211122112112121211111212111212122212112122121212122112212111212211111111111111111111111111", "positions_angstrom": [[6.989, 4.778, 9.002], [3.805, 3.31, 11.446], [0.056, 1.419, 11.437], [6.316, 2.148, 11.437], [0.617, 8.298, 5.568], [5.634, 7.336, 8.249], [5.408, 3.472, 11.177], [6.863, 6.361, 8.698], [9.798, 7.496, 10.546], [8.092, 10.269, 7.644], [0.619, 5.64, 5.704], [4.755, 7.828, 9.459], [3.835, 1.949, 5.078], [0.667, 4.243, 6.534], [4.625, 6.351, 7.423], [8.202, 0.136, 6.05], [4.425, 3.103, 7.319], [7.179, 9.641, 5.238], [0.771, 4.534, 8.132], [8.822, 2.155, 8.279], [4.677, 1.736, 8.158], [5.68, 3.98, 9.62], [8.435, 2.931, 6.912], [2.432, 9.833, 9.793], [5.152, 3.399, 14.848], [4.834, 8.101, 11.027], [2.697, 2.403, 12.231], [1.352, 7.004, 6.164], [7.817, 1.752, 5.927], [5.42, 7.312, 5.076], [9.778, 3.491, 6.212], [10.483, 8.828, 9.979], [3.579, 0.453, 5.721], [7.345, 0.201, 12.873], [2.006, 3.444, 6.101], [3.592, 0.195, 10.561], [9.753, 10.49, 5.57], [1.272, 7.04, 7.798], [3.494, 7.602, 11.754], [5.799, 8.831, 5.643], [3.034, 0.842, 11.935], [2.869, 7.014, 5.616], [1.147, 2.583, 11.74], [7.788, 0.97, 8.693], [6.238, 1.427, 8.482], [0.658, 9.84, 6.066], [7.722, 5.057, 10.505], [2.009, 0.063, 5.511], [9.932, 6.328, 9.442], [0.725, 9.852, 7.675], [7.846, 0.41, 10.204], [0.735, 10.314, 15.308], [3.978, 0.544, 7.299], [3.627, 3.347, 5.924], [10.303, 6.372, 16.753], [0.32, 0.868, 9.924], [5.976, 8.555, 7.236], [4.214, 4.76, 5.325], [7.401, 4.099, 7.435], [9.065, 1.968, 11.724], [1.692, 8.199, 20.198], [3.994, 1.457, 9.613], [7.399, 6.342, 11.523], [0.919, 5.934, 8.942], [7.618, 1.204, 11.622], [5.852, 4.527, 12.32], [0.883, 9.974, 9.286], [5.99, 7.174, 11.651], [4.566, 9.791, 5.16], [4.319, 6.324, 5.82], [7.844, 5.933, 13.072], [1.849, 5.967, 10.29], [6.913, 4.524, 22.392], [9.501, 2.77, 23.49], [4.25, 9.773, 23.483], [0.652, 0.85, 17.088], [9.503, 9.77, 23.488], [8.354, 1.024, 23.916], [5.504, 6.271, 21.907], [2.782, 6.272, 22.103], [1.667, 4.523, 22.394], [5.637, 6.257, 19.538], [6.242, 4.482, 20.238], [0.053, 2.729, 19.79], [9.5, 6.269, 23.49], [5.544, 4.526, 23.867], [5.757, 0.41, 17.795], [3.775, 3.268, 18.93], [0.294, 8.025, 23.856], [6.531, 8.031, 20.275], [9.32, 7.602, 17.303], [1.667, 8.024, 22.386], [7.778, 0.078, 15.991], [8.352, 4.523, 23.918], [1.273, 6.431, 17.519], [0.293, 4.519, 23.864], [7.776, 6.066, 19.05], [1.5, 1.013, 20.231], [2.524, 7.92, 18.392], [4.344, 10.022, 16.81], [5.731, 5.347, 17.656], [6.916, 8.018, 22.388], [1.649, 8.163, 13.484], [2.78, 2.775, 22.106], [1.294, 2.615, 18.129], [9.496, 1.756, 16.636], [0.057, 7.061, 11.917], [0.255, 2.765, 21.908], [5.609, 2.651, 19.694], [8.034, 6.269, 22.096], [6.246, 7.857, 17.865], [5.501, 2.781, 21.907], [6.917, 1.023, 22.388], [2.78, 9.774, 22.095], [0.278, 9.636, 19.857], [5.543, 1.025, 23.855], [7.98, 1.149, 17.799], [5.731, 9.946, 19.678], [8.354, 8.016, 23.916], [1.302, 4.339, 20.06], [8.029, 2.775, 22.102], [3.103, 8.027, 23.913], [6.881, 1.134, 20.224], [4.25, 2.775, 23.493], [3.564, 6.196, 19.021], [1.664, 1.023, 22.389], [2.861, 0.803, 17.233], [3.103, 1.022, 23.914], [1.092, 9.449, 17.978], [0.252, 9.774, 21.903], [5.544, 8.024, 23.859], [5.528, 6.805, 16.248], [7.808, 4.529, 17.756], [3.103, 4.526, 23.924], [4.252, 6.274, 23.492], [2.365, 4.59, 18.365], [5.503, 9.769, 21.9], [7.732, 9.812, 18.701], [4.351, 1.024, 20.015], [8.858, 3.312, 19.094], [0.259, 6.268, 21.909], [9.666, 4.961, 17.154], [0.294, 1.018, 23.862], [8.026, 9.77, 22.106], [0.244, 0.125, 12.464], [8.122, 7.954, 18.718], [8.275, 7.623, 10.995], [8.469, 6.897, 14.563], [9.394, 8.246, 20.044], [5.271, 10.09, 14.994], [2.344, 5.332, 13.314], [4.646, 5.87, 14.692], [2.898, 1.54, 19.01], [3.482, 4.334, 14.68], [2.72, 4.363, 16.336], [4.021, 9.199, 18.827], [4.821, 9.733, 11.06], [7.062, 9.804, 14.549], [6.87, 7.899, 15.025], [6.668, 4.332, 14.102], [7.792, 3.023, 14.056], [9.872, 0.78, 18.894], [2.77, 2.754, 13.799], [8.975, 8.758, 14.008], [10.205, 6.63, 15.151], [6.723, 2.779, 17.898], [0.275, 9.349, 13.824], [7.36, 5.448, 15.657], [1.935, 6.678, 12.147], [3.83, 8.011, 16.588]]}, "structure_after_r2SCAN": {"cell_angstrom": [10.5, 10.5, 29.0], "elements": "Si O Si O O Si Si O Si O O O O Si O Si O O O O Si O Si O O Si Si Si O O O O Si O O Si O O O Si O O O Si O Si O O O O O O O Si Si O O O O O O O Si Si Si O Si O O Si O O Hf Hf Hf Hf Hf O O O Hf Hf O Hf Hf O O O O O O Hf O O O O O O Hf Hf O Hf O O O O O O Hf O O O Hf O Hf O Hf Hf O O O O O Hf O Hf O O O O O Hf Hf O Hf Hf O O O O O O O O O Ta O Ga O O O O Ga Ta O O O Ta O Ta O O O O O O Ta O Ta O", "tags": "11110010100100000000010111100001010100101010001010110011000111111111001122212222211122112112121211111212111212122212112122121212122112212111212211111111111111111111111111", "positions_angstrom": [[7.007, 4.781, 8.97], [3.879, 3.381, 11.468], [0.113, 1.563, 11.31], [6.37, 2.234, 11.376], [0.617, 8.298, 5.568], [5.634, 7.336, 8.249], [5.46, 3.551, 11.14], [6.863, 6.361, 8.698], [9.784, 7.565, 10.497], [8.092, 10.269, 7.644], [0.619, 5.64, 5.704], [4.757, 7.876, 9.432], [3.835, 1.949, 5.078], [0.667, 4.243, 6.534], [4.625, 6.351, 7.423], [8.202, 0.136, 6.05], [4.425, 3.103, 7.319], [7.179, 9.641, 5.238], [0.771, 4.534, 8.132], [8.822, 2.155, 8.279], [4.677, 1.736, 8.158], [5.675, 4.027, 9.575], [8.435, 2.931, 6.912], [2.418, 9.862, 9.83], [5.22, 3.496, 14.701], [4.856, 8.138, 10.999], [2.741, 2.476, 12.212], [1.352, 7.004, 6.164], [7.817, 1.752, 5.927], [5.42, 7.312, 5.076], [9.778, 3.491, 6.212], [10.432, 8.925, 9.953], [3.579, 0.453, 5.721], [7.505, 0.373, 12.811], [2.006, 3.444, 6.101], [3.593, 0.23, 10.572], [9.753, 10.49, 5.57], [1.272, 7.04, 7.798], [3.522, 7.606, 11.696], [5.799, 8.831, 5.643], [3.072, 0.908, 11.946], [2.869, 7.014, 5.616], [1.231, 2.693, 11.629], [7.788, 0.97, 8.693], [6.238, 1.427, 8.482], [0.658, 9.84, 6.066], [7.787, 5.041, 10.433], [2.009, 0.063, 5.511], [9.937, 6.38, 9.416], [0.725, 9.852, 7.675], [7.889, 0.447, 10.204], [0.8, 10.508, 15.123], [3.978, 0.544, 7.299], [3.627, 3.347, 5.924], [10.393, 6.638, 16.576], [0.372, 0.981, 9.81], [5.976, 8.555, 7.236], [4.214, 4.76, 5.325], [7.401, 4.099, 7.435], [9.133, 2.161, 11.557], [1.806, 8.533, 19.968], [3.985, 1.487, 9.61], [7.399, 6.338, 11.44], [0.914, 5.94, 8.937], [7.711, 1.354, 11.557], [5.958, 4.66, 12.21], [0.886, 10.031, 9.274], [6.012, 7.21, 11.602], [4.566, 9.791, 5.16], [4.319, 6.324, 5.82], [7.926, 5.998, 12.97], [1.836, 5.991, 10.28], [7.005, 4.868, 22.14], [9.593, 3.115, 23.239], [4.342, 10.117, 23.232], [0.726, 1.159, 16.849], [9.595, 10.114, 23.236], [8.446, 1.368, 23.664], [5.596, 6.616, 21.656], [2.874, 6.617, 21.852], [1.759, 4.868, 22.143], [5.727, 6.597, 19.327], [6.38, 4.812, 19.974], [0.134, 3.038, 19.551], [9.592, 6.613, 23.238], [5.636, 4.87, 23.615], [5.831, 0.724, 17.544], [3.836, 3.618, 18.744], [0.386, 8.37, 23.605], [6.621, 8.371, 20.024], [9.416, 7.905, 17.046], [1.759, 8.368, 22.135], [7.904, 0.245, 15.873], [8.444, 4.868, 23.667], [1.376, 6.746, 17.295], [0.385, 4.863, 23.613], [7.858, 6.413, 18.828], [1.587, 1.356, 19.985], [2.611, 8.238, 18.163], [4.42, 10.339, 16.58], [5.785, 5.652, 17.456], [7.008, 8.363, 22.137], [1.728, 8.315, 13.37], [2.872, 3.12, 21.855], [1.358, 2.939, 17.898], [9.565, 2.043, 16.396], [0.053, 7.187, 11.879], [0.347, 3.11, 21.657], [5.675, 2.994, 19.458], [8.126, 6.614, 21.845], [6.34, 8.146, 17.602], [5.593, 3.126, 21.656], [7.009, 1.368, 22.137], [2.872, 10.118, 21.844], [0.379, 9.948, 19.616], [5.635, 1.369, 23.604], [8.072, 1.493, 17.626], [5.809, 10.28, 19.439], [8.446, 8.36, 23.664], [1.335, 4.676, 19.832], [8.121, 3.119, 21.85], [3.195, 8.371, 23.662], [6.955, 1.48, 19.969], [4.342, 3.119, 23.242], [3.65, 6.524, 18.81], [1.756, 1.367, 22.138], [2.947, 1.145, 16.98], [3.195, 1.366, 23.663], [1.208, 9.759, 17.742], [0.344, 10.119, 21.651], [5.636, 8.368, 23.608], [5.527, 7.078, 16.044], [7.863, 4.833, 17.585], [3.195, 4.871, 23.672], [4.344, 6.618, 23.241], [2.432, 4.933, 18.184], [5.595, 10.113, 21.649], [7.797, 10.138, 18.503], [4.425, 1.35, 19.761], [8.892, 3.469, 18.825], [0.351, 6.613, 21.658], [9.772, 5.26, 17.087], [0.386, 1.363, 23.611], [8.118, 10.115, 21.855], [0.266, 0.262, 12.317], [8.202, 8.286, 18.449], [8.248, 7.637, 10.896], [8.547, 7.026, 14.405], [9.49, 8.576, 19.767], [5.396, 10.262, 14.808], [2.354, 5.412, 13.262], [4.745, 5.983, 14.53], [2.98, 1.878, 18.756], [3.557, 4.457, 14.558], [2.801, 4.596, 16.19], [4.121, 9.516, 18.562], [4.826, 9.768, 11.058], [7.198, 9.954, 14.444], [6.949, 8.024, 14.84], [6.758, 4.438, 14.02], [7.848, 3.105, 13.914], [9.974, 1.067, 18.651], [2.774, 2.838, 13.777], [9.05, 8.897, 13.878], [10.293, 6.783, 14.962], [6.756, 3.096, 17.653], [0.341, 9.496, 13.685], [7.49, 5.565, 15.518], [1.932, 6.765, 12.108], [3.885, 8.292, 16.359]]}, "run_times": ["melt and quench of 2 cells with the learned potential PET-MAD, 64 runs (170 atoms): 2,412 to 5,219 s each on 4 vCPUs (AMD EPYC, Intel Xeon).", "r²SCAN relaxation, 128 runs (170 atoms): 120 to 754 s each on 16 vCPUs (AMD EPYC, Intel Xeon).", "HSE06 single point, 4 runs (170 atoms): 473 to 785 s each on 16 vCPUs (AMD EPYC, Intel Xeon)."]}